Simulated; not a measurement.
{"formula": "Au(SeO3)Br", "space_group": "P-1", "property": "Mössbauer parameters", "of": {"nucleus": "197Au"}, "method": {"name": "r²SCAN+rVV10", "program": "dft", "known_error": "Those of linear gold(I) were 11 to 38% too small, and those of square-planar gold(III) up to 1.9 mm/s off, most of all where the measured one is near zero."}, "notes": ["Spin–orbit coupling is left out, which can move the gradients at and beside Au. In our tests it moved some heavy elements' by next to nothing, and Bi's in Bi₂Se₃ by over half.", "The remaining notes are on the crystal's structure and ground state.", "In our tests on compounds of Rh, Ir, Pd, Pt or Au with oxygen or a halogen, the gap in r²SCAN+rVV10 was typically 30 to 50% narrower than HSE06's, which may itself be too wide."], "structure": {"cell": {"a": 4.237, "b": 9.807, "c": 10.668, "alpha": 82.11, "beta": 88.76, "gamma": 86.96}, "sites": [["Au", "1a", 0, 0, 0], ["Au", "1b", 0, 0, 0.5], ["Au", "2i", 0.007, 0.5843, 0.1813], ["Se", "2i", 0.2099, 0.7118, 0.899], ["Se", "2i", 0.3024, 0.1278, 0.7336], ["Br", "2i", 0.2906, 0.206, 0.4326], ["Br", "2i", 0.3554, 0.4938, 0.6514], ["O", "2i", 0.0273, 0.7686, 0.2385], ["O", "2i", 0.0774, 0.4006, 0.1238], ["O", "2i", 0.0842, 1.0028, 0.6829], ["O", "2i", 0.0918, 0.171, 0.0701], ["O", "2i", 0.3397, 0.6496, 0.0474], ["O", "2i", 0.3683, 0.0403, 0.8821]], "relaxed_in": "r²SCAN+rVV10", "starting_structure": "a guess, made by putting other elements into another crystal's structure, and relaxing or resizing it with learned potentials"}, "values": {"sites": {"Au1": {"isomer_shift_mm_per_s": null, "quadrupole_splitting_mm_per_s": -0.49, "Vzz_1e21_V_per_m2": -4.16, "asymmetry": 0.79, "Vzz_axis": "at 23° to its shortest bond (to O)"}, "Au2": {"isomer_shift_mm_per_s": null, "quadrupole_splitting_mm_per_s": 0.36, "Vzz_1e21_V_per_m2": 3.16, "asymmetry": 0.66, "Vzz_axis": "at 21° to its shortest bond (to O)"}, "Au3": {"isomer_shift_mm_per_s": null, "quadrupole_splitting_mm_per_s": -0.37, "Vzz_1e21_V_per_m2": -3.42, "asymmetry": 0.22, "Vzz_axis": "at 87° to its shortest bond (to O)"}}}, "ground_state": {"method": "r²SCAN+rVV10", "program": "dft", "energy_above_hull_meV_per_atom": 0, "magnetic_order": "none"}, "notes_on_the_results": {"notes": ["The parameters are for atoms at rest. Velocities are for the γ ray of 77.3 keV. The splitting has the sign of eQVzz, for the ground level's tabulated quadrupole moment Q of +547 mb (Stone, IAEA, INDC(NDS)-0833, 2021). A site's number counts its element's sites in the structure's order.", "At Au1 the isomer shift comes out as +0.11 mm/s.", "At Au2 the isomer shift comes out as +0.59 mm/s.", "At Au3 the isomer shift comes out as +0.15 mm/s.", "By Löwdin's projections in the DFT code, Au1's d orbitals hold 8.98 electrons, and dxy + dx²−y² − (dxz + dyz)/2 − dz² is +0.20, with z along the axis of Vzz; Au2's d orbitals hold 9.17 electrons, and dxy + dx²−y² − (dxz + dyz)/2 − dz² is +0.38, with z along the axis of Vzz; Au3's d orbitals hold 9.08 electrons, and dxy + dx²−y² − (dxz + dyz)/2 − dz² is −0.59, with z along the axis of Vzz. These counts move charge from anions to cations, so they compare only between sites with like neighbours, and to about 0.03 electron. A positive imbalance makes Vzz more positive, but uneven p orbitals, which aren't counted, often outweigh it.", "The isomer shift is against a source in Pt, from the density at the nucleus by a straight line that is fitted to the measured shifts of 12 sites. It misses those by nearly a fifth of their range, so the shift isn't given as a value."]}, "run_times": {"this_property": ["r²SCAN+rVV10 single point with electric field gradients (24 atoms, 96 k-points): 79 s on 4 vCPUs (Intel Xeon).", "r²SCAN+rVV10 single point (24 atoms, 96 k-points): 44 s on 16 vCPUs (Intel Xeon).", "Together these used 17 vCPU-minutes."]}}